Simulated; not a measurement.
{"formula": "YAgSnS3", "space_group": "Pnma", "property": "band gap", "method": {"name": "HSE06, without phonons or spin–orbit coupling, but for the values that name the coupling", "program": "dft", "known_error": "In our tests on 80 compounds of Cu or Ag, HSE06 missed the measured gap by 0.35 eV on average, and was usually too narrow."}, "notes": ["HSE06's band edges were sought on its k-mesh, at points where the ground state's bands lie at or near their edges, and where its own levels pointed to a narrower gap. So a place that symmetry doesn't fix is usually taken from those bands, and is only rough.", "The change that spin–orbit coupling makes to the gap is from HSE06 made self-consistent with it.", "Coordinates of k are in the reciprocal axes of the conventional cell."], "structure": {"cell": {"a": 11.89, "b": 3.917, "c": 12.426}, "sites": [["Ag", "4c", 0.1962, 0.25, 0.1043], ["Y", "4c", 0.4881, 0.25, 0.8498], ["Sn", "4c", 0.3314, 0.25, 0.4135], ["S", "4c", 0.0153, 0.25, 0.1938], ["S", "4c", 0.252, 0.25, 0.7967], ["S", "4c", 0.3926, 0.25, 0.05]], "relaxed_in": "r²SCAN", "starting_structure": "a calculated one from the Open Quantum Materials Database"}, "values": {"band_gap_eV": 1.81, "gap_type": "indirect, but nearly direct", "valence_top_at": "near k = (0.22, 0, 0)", "conduction_bottom_at": "Γ", "least_direct_gap_eV": 1.83, "least_direct_gap_at": "Γ", "band_gap_with_spin_orbit_eV": 1.8, "least_direct_gap_with_spin_orbit_eV": 1.82}, "ground_state": {"method": "r²SCAN", "program": "dft", "energy_above_hull_meV_per_atom": 49, "band_gap_eV": 1.39, "band_gap_with_spin_orbit_eV": 1.38, "magnetic_order": "none"}, "notes_on_the_results": {"notes": ["At their nearest, the two edges' k-points lie 0.12 Å⁻¹ apart."]}, "run_times": {"this_property": ["HSE06 single point with band energies (24 atoms, 32 k-points, bands at 2 k-points): 31 s on 32 vCPUs (AMD EPYC).", "HSE06 single point with band energies (24 atoms, 6 k-points, bands at 1 k-point): 16 s on 16 vCPUs (AMD EPYC).", "HSE06+SOC single point with band energies (24 atoms, 6 k-points, bands at 1 k-point): 40 s on 32 vCPUs (AMD EPYC).", "Together these used 42 vCPU-minutes."]}}